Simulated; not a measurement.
{"formula": "NiCu2Zn", "space_group": "P4/mmm", "property": "Seebeck coefficient against doping and temperature", "of": {"carriers": "electrons"}, "method": {"name": "Boltzmann equation at a constant relaxation time, on HSE06's bands with spin–orbit coupling, as our own script fitted them to its levels and r²SCAN's", "program": "The DFT code and BoltzTraP2 26.3.1", "known_error": "In our tests on five undoped semimetals at 300 K, it had the wrong sign in two, and missed the measured coefficients by 8 to 79 μV/K, while it gave another, Fe₂VAl, a false gap of about 1 eV. In later tests with the DFT code on ScAs and WSi₂, whose bands overlap by over 1 eV, it had the right signs, and missed their small coefficients by up to 7 μV/K. Our only test on a doped crystal whose bands overlap by over 0.1 eV in r²SCAN was Cu₃SbSe₄, which is really a semiconductor, and there it missed measured coefficients by up to 370 μV/K."}, "notes": ["Each mass is that of one parabolic band with as many electrons and the same conductivity or Seebeck coefficient. Those are of the electrons alone, and count the undoped crystal's own among them.", "The values without an axis are for grains of all orientations side by side.", "While one sign of carrier conducts, the coefficient depends on how the relaxation time changes with energy, and not on its length. The second set of values has scattering in proportion to the density of states, which in doped crystals missed measurements by more, nearly always falling short, and sometimes had the wrong sign. Among undoped semimetals it had the measured sign in CoSi, NbP, NbAs, TaAs and ScAs, but on r²SCAN's bands not in Fe₂VAl.", "Doping only moves the Fermi level in the static crystal's bands, which is crude at 10²¹ per cm³. Phonon drag and polarons are left out, and whether the crystal can be so doped or so heated isn't calculated."], "caution": "Some of these results are doubtful; see the notes after them.", "values": {"seebeck_coefficient_microvolt_per_K": null}, "structure": {"cell": {"a": 3.543, "c": 3.665}, "sites": [["Ni", "1a", 0, 0, 0], ["Cu", "2e", 0, 0.5, 0.5], ["Zn", "1c", 0.5, 0.5, 0]], "relaxed_in": "r²SCAN", "starting_structure": "a measured one from the Crystallography Open Database"}, "ground_state": {"method": "r²SCAN", "program": "dft", "energy_above_hull_meV_per_atom": 6, "magnetic_order": "none"}, "notes_on_the_results": {"notes": ["The fit to HSE06's levels misses by more than our check allows. The interpolation misses further points by about 25 meV, which is more than our check allows. So the figures are only a guide, and aren't counted as this crystal's values.", "The bands are r²SCAN's, corrected by a fit to HSE06's own levels at 108 k-points. Near the edges the fit misses a point that is left out of it by about 542 meV, on average.", "The bands have an overlap of 2.80 eV, against an overlap of 1.99 eV in r²SCAN with spin–orbit coupling. A narrow gap or an overlap can change much with the method, and these results with it.", "Within 0.3 eV of their bottom, the conduction bands have minima at A (one valley). Valleys with a barrier of under 15 meV between them count as one.", "BoltzTraP2 interpolated the bands from 655 k-points that symmetry leaves distinct, and misses further points in and around the overlap by about 25 meV.", "If the real crystal has a gap, even HSE06 may leave it too narrow or closed, since the structure was relaxed without one, which can move the bonds that set it.", "The undoped crystal's own electrons and holes change the coefficient by 10 μV/K or more up to 10²¹ per cm³ at 300 K, up to 10²¹ at 600 K and up to 10²¹ at 900 K, and the second set's often at heavier doping and lower temperature too. Those values hang on the overlap, and on giving electrons and holes the same relaxation time.", "The undoped values hang on the overlap, and the coefficient above all on the assumption that electrons and holes have the same relaxation time. At 300 and 600 K the two sets disagree even in its sign, so the bands alone don't settle it.", "The highest power factor is sought among the dopings of 10¹⁷ to 10²¹ per cm³ that give the coefficient the carriers' own sign, and leave the Fermi level within 0.5 eV of the overlap. At 300, 600 and 900 K it is still rising at one of those limits. At 300, 600 and 900 K its coefficient is under 100 μV/K in size, so the carriers' own conduction of heat would leave a poor thermoelectric."]}, "run_times": {"this_property": ["r²SCAN+SOC single point with band energies, 6 runs (4 atoms, 1,024 k-points): from 14 s (bands at 28 k-points) to 22 s (bands at 90 k-points) on 4 vCPUs (AMD EPYC), summing to 1.8 min.", "r²SCAN+SOC single point with band energies, 4 runs (4 atoms, 1,024 k-points): from 12 s (bands at 128 k-points) to 23 s (bands at 129 k-points) on 16 vCPUs (AMD EPYC), summing to 64 s.", "Gaussian-process model of a hybrid's correction to the bands, 5 runs: 1 to 2 s each on 4 vCPUs (Intel Xeon), summing to 6 s.", "HSE06+SOC single point with band energies, 4 runs (4 atoms, 108 k-points, light settings): from 3.9 min (bands at 20 k-points) to 6.0 min (bands at 28 k-points) on 16 vCPUs (AMD EPYC), summing to 19 min.", "BoltzTraP2, band interpolation and Boltzmann transport (4 atoms, 12 bands, 655 irreducible k-points): 65 s on 4 vCPUs (Intel Xeon).", "BoltzTraP2, band interpolation and search for valleys (4 atoms, 12 bands, 655 irreducible k-points): 48 s on 4 vCPUs (Intel Xeon).", "Together these used 5.7 vCPU-hours."]}}